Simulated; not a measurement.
{"formula": "C10H12CuN6S2", "space_group": "P2_1/c", "property": "relaxed structure and formation energy", "method": {"name": "r²SCAN+rVV10", "program": "dft", "known_error": "On molecular and organic crystals with hydrogen in our tests, none with a Hubbard U, it put 14 formation energies 0.1 eV per atom below their measured enthalpies, and made volumes 5% too small, on average. Its competing phases and elements may have used any of our builds. Put on one zero, their energies agreed within 0.13 meV per atom in nine of ten, but about one magnetic run in fifty ended in another state."}, "notes": ["The hull is built from a list of measured and predicted phases of these elements, in the same method. Most of those were relaxed by a learned potential and then loosely by DFT, which in a few left the potential's cell as it was.", "In our tests the cohesive energies of 22 transition metals missed by 0.4 eV per atom on average, and a compound carries its elements' errors in proportion.", "The formation energy leaves out zero-point energy, which matters with so much hydrogen.", "The cohesive energy is relative to free atoms, and not to free molecules.", "An organic compound can lie far above the hull and still keep, since its bonds change only over high barriers.", "The groups are judged by their atoms' distances, and leave out bonds to metals.", "A label such as C1 counts that element's sites, in the structure's order.", "The formation energy is relative to fcc Cu, graphite, N₂ molecules, H₂ molecules and orthorhombic S₈.", "Our list of phases has no other structure of this formula, so none was compared.", "Without a U, the gap in r²SCAN+rVV10 of a compound with moments on an open d shell can be several times too narrow.", "r²SCAN+rVV10 can choose the wrong magnetic order, or give one to a crystal that really has none."], "caution": "Some of these results are doubtful; see the notes after them.", "structure": {"cell": {"a": 5.56, "b": 14.241, "c": 8.328, "beta": 93.41}, "sites": [["Cu", "2a", 0, 0, 0], ["C", "4e", 0.0975, 0.1045, 0.3066], ["C", "4e", 0.1234, 0.1856, 0.5723], ["C", "4e", 0.2189, 0.589, 0.0504], ["C", "4e", 0.2571, 0.5419, 0.1925], ["C", "4e", 0.4442, 0.1182, 0.9392], ["N", "4e", 0.0063, 0.128, 0.4468], ["N", "4e", 0.0577, 0.5518, 0.2811], ["N", "4e", 0.2762, 0.0808, 0.9903], ["H", "4e", 0.0229, 0.2508, 0.5832], ["H", "4e", 0.1299, 0.1475, 0.6859], ["H", "4e", 0.273, 0.1263, 0.2724], ["H", "4e", 0.3056, 0.2016, 0.5398], ["H", "4e", 0.3274, 0.5989, 0.9487], ["H", "4e", 0.413, 0.5029, 0.2367], ["S", "4e", 0.3268, 0.6693, 0.6327]], "relaxed_in": "r²SCAN+rVV10", "before_relaxation": {"source": "a measured one from the Crystallography Open Database", "space_group": "P2_1/c", "cell": {"a": 5.72, "b": 15.02, "c": 8.434, "beta": 91.46}, "sites": [["Cu", "2a", 0, 0, 0], ["C", "4e", 0.1024, 0.1043, 0.2975], ["C", "4e", 0.134, 0.1877, 0.5538], ["C", "4e", 0.1983, 0.5923, 0.0523], ["C", "4e", 0.2363, 0.5445, 0.1866], ["C", "4e", 0.4413, 0.1125, 0.9338], ["N", "4e", 0.0187, 0.1298, 0.4356], ["N", "4e", 0.0442, 0.5518, 0.2826], ["N", "4e", 0.2743, 0.0765, 0.9733], ["H", "4e", 0.0335, 0.237, 0.5767], ["H", "4e", 0.1657, 0.1545, 0.6492], ["H", "4e", 0.2478, 0.1214, 0.261], ["H", "4e", 0.2782, 0.2095, 0.5128], ["H", "4e", 0.2996, 0.5984, 0.9685], ["H", "4e", 0.3706, 0.5118, 0.2107], ["S", "4e", 0.3241, 0.662, 0.6254]]}}, "values": {"formation_energy_eV_per_atom": -0.014, "energy_above_hull_meV_per_atom": 213, "cohesive_energy_eV_per_atom": 4.66, "band_gap_eV": 1.55, "gap_is_direct": false, "least_direct_gap_eV": 1.57, "density_g_per_cm3": 1.74, "volume_Å3_per_atom": 10.62, "magnetic_order": "ferromagnetic", "kind_of_order_is_decided_in_this_method": false, "net_moment_μB_per_formula_unit": 1.0, "covalent_groups_of_non_metals_per_formula_unit": {"C4H6N2": 2, "CNS": 2}, "dimensions_of_bonding": 0, "is_polar": false, "nearest_neighbours_Å": {"C–H": 1.08, "C–N": 1.18, "C–S": 1.61, "Cu–N": 1.92}, "neighbours": {"Cu": "4 N (2 at 1.92 and 2 at 2.01 Å) [CuN₄ square]", "C1": "1 H at 1.08 Å and 2 N at 1.33 and 1.34 Å (N–C–N 111°)", "C2": "3 H at 1.09 Å and 1 N at 1.45 Å", "C3 and C4": "1 H at 1.08 Å, 1 C at 1.37 Å and 1 N at 1.37 to 1.38 Å (C–C–N 106 to 109°)", "C5": "1 N at 1.18 Å and 1 S at 1.61 Å (N–C–S 179°)", "N1": "3 C (1 at 1.34, 1 at 1.37 and 1 at 1.45 Å)", "N2": "2 C at 1.33 and 1.38 Å (106° apart) and 1 Cu at 2.01 Å", "N3": "1 C at 1.18 Å and 1 Cu at 1.92 Å (C–N–Cu 160°)", "H1, H2, H3, H4, H5 and H6": "1 C at 1.08 to 1.09 Å", "S": "1 C at 1.61 Å"}, "lowest_mixture_of_other_formulas": [{"formula": "(NH4)2S", "space_group": "Fm-3m", "share_of_atoms": 0.355, "formation_energy_eV_per_atom": -0.377, "structure_is_from": "OQMD"}, {"formula": "C3H6N6", "space_group": "P2_1/c", "share_of_atoms": 0.323, "formation_energy_eV_per_atom": -0.23}, {"formula": "C", "share_of_atoms": 0.258}, {"formula": "CuS", "space_group": "R-3m", "share_of_atoms": 0.065, "formation_energy_eV_per_atom": -0.291, "structure_is_from": "our own calculations"}], "energy_above_that_mixture_meV_per_atom": 213}, "measured": ["Measured at an unlisted temperature: a = 5.720 Å, b = 15.020 Å, c = 8.434 Å and β = 91.46° (Acta Crystallographica E, 2006; COD 2208077). The relaxed volume is 9.1% smaller. In the measured cell, the relaxed fractional coordinates put every atom but H within 0.18 Å of its measured place, and every H within 0.39 Å. A measured place of H is often rough, above all where it was found with X-rays, which hardly see H and put it too near the atom that it is bonded to."], "notes_on_the_results": {"notes": ["DFT reaches this structure both by itself and after a learned potential has taken the relaxation's first steps. No distortion of lower symmetry was looked for, except any that an order of spins or orbitals brings, so the crystal may be unstable against one.", "The lowest orders that were compared lie within 1 meV per magnetic atom of each other, so in this method the crystal would order only below about 10 K, if at all, unless other pairs of spins couple more strongly.", "Its volume ends 9% smaller than in the measured structure from which it began. The calculation leaves out thermal and zero-point expansion.", "The strongest bonds, judged by their lengths, form separate CuC₁₀N₆H₁₂S₂ groups, and the shortest contact between those is H–H at 2.48 Å. Between atoms other than H it is Cu–S at 3.18 Å.", "The CuS in the mixture lies 8 meV per atom below a measured form, which is in space group P6_3/mmc (COD 9009723).", "The magnetic order is undecided, since the lowest states are too close to rank with confidence.", "The band gap is indirect, from the zone-boundary point k = (0.5, 0, 0) to the zone-boundary point k = (0, 0, 0.5). Both edges of the gap belong to the minority spin. The least direct gap within one spin lies at the zone-boundary point k = (0.5, 0, 0). Here k is in the reciprocal axes of the conventional cell."]}, "run_times": {"relaxation_and_ground_state": ["The learned potential PET-MAD, first guess at the structure, which DFT may not use (62 atoms): 19 s on 4 vCPUs (Intel Xeon).", "r²SCAN+rVV10 single point, 11 runs: from 13 s (62 atoms, 12 k-points, light settings) to 43 s (124 atoms, 6 k-points, spin-polarised, light settings) on 16 vCPUs, summing to 4.0 min.", "r²SCAN+rVV10 relaxation, 4 runs (62 atoms, spin-polarised): from 40 s (12 k-points, 13 steps) to 1.9 min (12 k-points, 11 steps) on 16 vCPUs, summing to 4.7 min.", "r²SCAN+rVV10 single point with band energies, 2 runs (62 atoms, 60 k-points, spin-polarised): 79 s (bands at 50 k-points) and 2.8 min (bands at 96 k-points) on 16 vCPUs (Intel Xeon).", "Together these used 3.4 vCPU-hours."]}}